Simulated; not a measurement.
{"what": "The passage of one Bi atom through monolayer h-BN with a four-atom hole (one N and its three neighbours).", "series": ["Metals through monolayer h-BN with a four-atom hole (one N and its three neighbours) (the metal changes)", "Bi through openings in monolayer h-BN (the opening changes)"], "method": "Plane-wave PAW DFT in our DFT code, with a smooth cutoff about 510 eV, Gaussian smearing of 0.01 eV, a dipole correction and a search for lower electronic states at each minimum and top. Structures, and every value that names no other method, are from r²SCAN+rVV10 on Γ alone, at its own lattice constant. The values of HSE06+rVV10, rev-vdW-DF2, RPBE are single points at those structures, and not their own minima or saddles. HSE06's rVV10 has our DFT code's own fitted damping. RPBE has no dispersion. The periodic cell is neutral, with one guest, and the sheet free-standing, with no substrate, metal film or field. Energies are static, with no zero-point or thermal terms, and with collinear spin and no spin–orbit coupling.", "search": "The learned potential PET-MAD-S 1.6 proposed the structures: it dropped the atom on up to ten spots of each face (or of one, where they're alike) and put it at 16 random places in the sheet, all within 3.1 Å of the defect's middle, and relaxed 1 way through, of which 1 had its minima relaxed in DFT. The minima and tops given here were then relaxed in r²SCAN+rVV10, with every atom free and the cell fixed, the tops by a climbing elastic band. The atom was also dropped into the widest channel in r²SCAN+rVV10 itself. The path is the lowest over all those hops, which may be joined through copies by symmetry. Hops that looked far lower than the highest weren't climbed. No path was tried on which the atom stays behind in place of one of the sheet's, so a lower route may exist.", "lab_check": "The barriers are unchecked, as we found no measured one for a metal's passage through a known opening. Against related measurements, mostly on supported sheets or bulk crystals, r²SCAN+rVV10 missed two of our marks. Taking a top under the free atom's energy plus 0.3 eV as passable, it gave 4 of 5 reported outcomes (3 of them inferred with DFT's help), but not the only one that was blocked, Au at bilayer silica. For K on graphene it gave a binding 46% (0.46 eV) stronger, and a height just over 7% lower, than those on graphite, against marks of 25% and 7%. It met our marks on 6 bond lengths in graphene's holes (1.2% off on average; 4 are EXAFS fits of N-doped carbon powders) and on adatoms' sites and magnetism (5 of 6 right, but not Co's site).", "known_errors": "The search can miss a lower path or minimum. A second one, with other random starts and twice the effort, moved 5 of 58 random cases' barriers by over 0.1 eV: one down by 0.4 eV (53%), and four up by 8 to 14%. Another learned potential led DFT to a barrier over 0.1 eV lower in 2 of 27 (by 4 to 5%), and to such a deeper minimum in 1 of 28 (by 7% of its binding). Cells about twice as large moved 10 barriers by 0.05 eV on average (1.5% of their mean, but 45% of the smallest), and their binding energies by up to 7%, though the cases that depend most on the k-mesh weren't among them. In 4 cases VASP, on the same structures, differed by up to 0.02 eV in the barrier (at most 8%) and up to 0.13 eV in the binding energy (29% of that one).", "definitions": "A minimum counts if the guest has pulled none of the sheet's atoms from its place and lies within 3.9 Å of the defect's axis, or else only where no other was found. A landing is the lowest such one that an atom dropped from that side relaxed into, which can lie within the sheet, or at which the proposed paths stopped at over 0.5 Å from the middle on that side, if the way from there has the same top. A barrier is the path's top over that landing, so it leaves out the energy to get away again afterwards. The binding energy is the free atom's and the empty sheet's, less that of the deepest minimum that counts, which needn't lie on the path. A height is over the sheet's middle plane, as that lies about the atom. The solid metal is rhombohedral Bi.", "empty_sheet": {"cell": "B33N35", "unstrained_lattice_constant_A": 2.499, "faces_are_alike": true, "widest_straight_channel_radius_to_the_nuclei_A": 2.3, "buckling_A": 0.0, "cell_moment_muB": {"r²SCAN+rVV10": 0.0, "HSE06+rVV10": 0.0, "rev-vdW-DF2": 0.0, "RPBE": 0.0}, "highest_filled_and_lowest_empty_level_from_the_upper_vacuum_eV": {"r²SCAN+rVV10": [-5.93, -3.62], "HSE06+rVV10": [-6.51, -3.04]}, "about": "This is the lowest form that was found from starts near the plain cut. One whose atoms have hopped to other sites could be lower.", "largest_move_as_the_opening_relaxed_A": 0.48}, "free_atom_moment_muB": {"r²SCAN+rVV10": 3.0, "HSE06+rVV10": 3.0, "rev-vdW-DF2": 3.0, "RPBE": 3.0}, "outcome": "In r²SCAN+rVV10 the opening holds the atom 6.3 eV more tightly than the perfect sheet does, so getting away costs more than passing.", "energies": {"barrier_from_above_eV": {"r²SCAN+rVV10": 0.16, "HSE06+rVV10": 0.14, "rev-vdW-DF2": 0.24, "RPBE": 0.3}, "binding_energy_eV": {"r²SCAN+rVV10": 6.46, "HSE06+rVV10": 6.55, "rev-vdW-DF2": 5.54, "RPBE": 4.37}, "top_over_the_free_atom_eV": {"r²SCAN+rVV10": -6.3, "HSE06+rVV10": -6.41, "rev-vdW-DF2": -5.3, "RPBE": -4.07}, "deepest_minimum_over_the_solid_metal_eV": {"r²SCAN+rVV10": -3.92}, "top_over_the_solid_metal_eV": {"r²SCAN+rVV10": -3.75}, "deepest_minimum_over_an_adatom_on_the_perfect_sheet_eV": {"r²SCAN+rVV10": -6.28, "HSE06+rVV10": -6.36, "rev-vdW-DF2": -5.36, "RPBE": -4.48}, "top_over_an_adatom_on_the_perfect_sheet_eV": {"r²SCAN+rVV10": -6.12, "HSE06+rVV10": -6.22, "rev-vdW-DF2": -5.12, "RPBE": -4.19}}, "agreement": {"barrier_from_above": "The 4 functionals span 0.16 eV (100% of r²SCAN+rVV10's value), and agree on the sign.", "binding_energy": "The 4 functionals span 2.18 eV (34% of r²SCAN+rVV10's value), and agree on the sign.", "top_over_the_free_atom": "The 4 functionals span 2.34 eV (37% of r²SCAN+rVV10's value), and agree on the sign."}, "landing_from_above": {"height_A": 0.75, "nearest_neighbours_A": {"N": [2.08, 2.21]}, "guest_hirshfeld_moment_muB": 0.01, "guest_bader_charge_e": 1.65, "largest_move_of_a_sheet_atom_A": 0.88, "cell_moment_muB": {"r²SCAN+rVV10": 1.0, "HSE06+rVV10": 1.0, "rev-vdW-DF2": 1.0, "RPBE": 1.0}, "highest_filled_and_lowest_empty_level_from_the_upper_vacuum_eV": {"r²SCAN+rVV10": [-5.7, -4.9], "HSE06+rVV10": [-6.22, -4.58]}}, "top_of_the_path": {"height_A": -0.02, "nearest_neighbours_A": {"N": [2.09, 2.18]}, "guest_hirshfeld_moment_muB": 0.03, "guest_bader_charge_e": 1.7, "largest_move_of_a_sheet_atom_A": 0.71, "cell_moment_muB": {"r²SCAN+rVV10": 1.0, "HSE06+rVV10": 1.0, "rev-vdW-DF2": 1.0, "RPBE": 1.0}, "highest_filled_and_lowest_empty_level_from_the_upper_vacuum_eV": {"r²SCAN+rVV10": [-5.82, -4.93], "HSE06+rVV10": [-6.32, -4.67]}, "energy_of_bending_the_sheet_alone_eV": 0.94}, "path": {"about": "From above to below, in r²SCAN+rVV10. Energies count from the landing from above, and the images' include the smearing's entropy.", "steps": [{"minimum_eV": 0.0, "height_A": 0.75, "nearest_neighbours_A": {"N": [2.08, 2.21]}}, {"hop": "climbed", "top_eV": 0.16, "images_height_A": [0.75, 0.73, -0.02, -0.7, -0.75], "images_eV": [0.0, 0.06, 0.16, 0.04, 0.0], "images_cell_moment_muB": [1.0, 1.0, 1.0, 1.0, 1.0]}, {"minimum_eV": 0.0, "height_A": -0.75, "nearest_neighbours_A": {"N": [2.08, 2.21]}}], "crosses_this_far_from_the_axis_A": 0.5}, "structures": {"about": "Cartesian positions in Å, from r²SCAN+rVV10, of the guest and of 24 of the sheet's atoms about its way.", "cell": [[14.996, 0.0, 0.0], [-7.498, 12.987, 0.0], [0.0, 0.0, 14.0]], "empty": ["B -2.51 2.80 0.00", "N -1.40 1.83 0.00", "B 1.17 -3.57 0.00", "N 2.45 -4.28 0.00", "N 0.89 -2.13 0.00", "N 2.29 0.29 0.00", "B 0.00 2.41 0.00", "N 1.40 1.83 0.00", "N 0.00 4.07 0.00", "B 2.09 -1.20 0.00", "N 3.52 -2.03 0.00", "B 3.68 0.77 0.00", "B 2.51 2.80 0.00", "N 3.78 2.18 0.00", "B -3.66 -3.52 0.00", "N -2.45 -4.28 0.00", "N -3.52 -2.03 0.00", "B -3.68 0.77 0.00", "N -2.29 0.29 0.00", "N -3.78 2.18 0.00", "B -1.17 -3.57 0.00", "N 0.00 -4.37 0.00", "B -2.09 -1.20 0.00", "N -0.89 -2.12 0.00"], "landing_from_above": ["Bi -0.18 -0.62 0.97", "B -2.50 2.88 0.22", "N -1.22 2.29 0.43", "B 1.22 -3.55 0.14", "N 2.48 -4.29 0.03", "N 1.28 -2.09 0.18", "N 2.62 0.00 0.25", "B 0.01 2.84 0.03", "N 1.26 2.24 -0.30", "N 0.01 4.31 -0.08", "B 2.52 -1.43 0.07", "N 3.77 -2.15 -0.05", "B 3.78 0.75 -0.04", "B 2.53 2.88 -0.21", "N 3.78 2.18 -0.17", "B -3.79 -3.64 0.03", "N -2.53 -4.35 0.10", "N -3.83 -2.21 0.10", "B -3.68 0.69 0.17", "N -2.49 -0.09 0.31", "N -3.73 2.15 0.15", "B -1.30 -3.63 0.34", "N -0.02 -4.30 0.22", "B -2.62 -1.50 0.36", "N -1.44 -2.25 0.67"], "top_of_the_path": ["Bi -0.13 -0.51 -0.02", "B -2.52 2.87 -0.14", "N -1.25 2.26 -0.35", "B 1.25 -3.57 -0.08", "N 2.50 -4.32 -0.13", "N 1.31 -2.14 -0.19", "N 2.63 -0.04 -0.52", "B 0.00 2.85 -0.05", "N 1.26 2.26 0.26", "N 0.00 4.32 -0.02", "B 2.55 -1.46 -0.32", "N 3.80 -2.18 -0.28", "B 3.77 0.74 -0.22", "B 2.52 2.88 0.08", "N 3.77 2.17 -0.04", "B -3.78 -3.63 0.24", "N -2.51 -4.33 0.23", "N -3.83 -2.19 0.29", "B -3.72 0.70 0.13", "N -2.53 -0.04 0.29", "N -3.75 2.15 -0.01", "B -1.26 -3.59 0.22", "N 0.00 -4.29 0.08", "B -2.61 -1.45 0.34", "N -1.36 -2.17 0.35"]}, "run_times": ["relaxation with r²SCAN+rVV10 in our DFT code (2 atoms): 4 s on 8 vCPUs (AMD EPYC).", "starting structures, relaxed by the learned potential PET-MAD-S 1.6 (68 atoms): 63 s on 4 vCPUs (AMD EPYC).", "r²SCAN+rVV10 relaxations in our DFT code, with searches for lower electronic states, 22 runs (68 to 69 atoms): 26 to 507 s each on 16 vCPUs (AMD EPYC).", "a search for resting places and paths, by the learned potential PET-MAD-S 1.6 (69 atoms): 350 s on 8 vCPUs (AMD EPYC).", "r²SCAN+rVV10 climbing elastic band in our DFT code, with a search for lower electronic states at its top, 3 runs (69 atoms): 787 to 1,059 s each on 16 vCPUs (AMD EPYC, Intel Xeon).", "single points in our DFT code, with searches for lower electronic states, by r²SCAN+rVV10, rev-vdW-DF2, RPBE, 4 runs (1 to 69 atoms): 54 to 315 s each on 16 vCPUs (AMD EPYC, Intel Xeon).", "HSE06+rVV10 single point in our DFT code, started from r²SCAN+rVV10's, with searches for lower electronic states, 4 runs (1 to 69 atoms): 16 to 22 s each on one H200.", "single points in our DFT code, with searches for lower electronic states, by r²SCAN+rVV10 (68 atoms): 124 s on 16 vCPUs (AMD EPYC).", "r²SCAN+rVV10 relaxation of the solid metal in our DFT code (2 atoms): 11 s on 8 vCPUs (AMD EPYC)."]}